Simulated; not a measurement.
{"formula": "BaLa2TeO7", "space_group": "P2_1/c", "property": "band gap under pressure", "method": {"name": "r²SCAN, from cells of slightly less and more volume with the shape and atoms relaxed, at 0 K", "program": "dft", "known_error": "In our tests of r²SCAN on nine mostly stiff crystals without moments, the gap's dE/d ln V was on average 1.0 eV from the measured one and its dE/dP 7 meV per GPa, though a soft crystal's error per GPa can be many times that."}, "notes": ["The slopes leave out spin–orbit coupling, which can change them.", "The remaining notes are on the crystal's structure and ground state.", "The gap in r²SCAN is typically 20 to 30% too narrow, by our tests."], "structure": {"cell": {"a": 8.933, "b": 5.83, "c": 12.974, "beta": 105.3}, "sites": [["Ba", "4e", 0.0155, 0.0175, 0.3644], ["La", "4e", 0.302, 0.5117, 0.4186], ["La", "4e", 0.4346, 0.0103, 0.631], ["Te", "4e", 0.2185, 0.0212, 0.1628], ["O", "4e", 0.0019, 0.014, 0.1556], ["O", "4e", 0.1935, 0.2428, 0.0469], ["O", "4e", 0.2043, 0.737, 0.5658], ["O", "4e", 0.2433, 0.2171, 0.758], ["O", "4e", 0.2609, 0.6791, 0.7864], ["O", "4e", 0.4403, 0.0339, 0.1782], ["O", "4e", 0.4949, 0.2364, 0.4931]], "relaxed_in": "r²SCAN", "starting_structure": "a guess, made by putting other elements into another crystal's structure, and relaxing or resizing it with learned potentials"}, "values": {"gap_slope_with_pressure_meV_per_GPa": 32.3, "gap_slope_with_log_volume_eV": -2.93, "least_direct_gap_slope_with_log_volume_eV": -3.29, "hydrostatic_bulk_modulus_GPa": 90.8}, "ground_state": {"method": "r²SCAN", "program": "dft", "energy_above_hull_meV_per_atom": 0, "band_gap_eV": 3.92, "band_gap_with_spin_orbit_eV": 3.92, "magnetic_order": "none"}, "notes_on_the_results": {"notes": ["With 2% less and more volume (steps of 0.02 in ln V), and the shape and atoms relaxed, the pressure changes by +1.93 and −1.71 GPa, which is a bulk modulus of 90.8 GPa. Each 1% of volume changes a by 0.50%, b by 0.27% and c by 0.21%, and the angles too.", "The r²SCAN gap changes by +63 meV when squeezed and by −55 meV when stretched, so dE/d ln V is −2.93 eV and dE/dP is 32.3 meV per GPa.", "The least direct gap changes by +67 meV when squeezed and by −64 meV when stretched, so its dE/d ln V is −3.29 eV and its dE/dP is 36.3 meV per GPa."]}, "run_times": {"this_property": ["r²SCAN relaxation in a fixed cell, 7 runs (44 atoms, 72 k-points): from 35 s (3 steps) to 75 s (6 steps) on 16 vCPUs, summing to 6.8 min.", "r²SCAN single point with band energies, 3 runs (44 atoms, 18 k-points, bands at 33 k-points): 25 to 46 s each on 16 vCPUs, summing to 1.7 min.", "Together these used 2.3 vCPU-hours."]}}